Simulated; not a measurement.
{"formula": "NiSnSe", "space_group": "Pca2_1", "property": "orbital make-up of the electronic states", "method": {"name": "r²SCAN, with Löwdin's projections of the states", "program": "our DFT code", "known_error": "In our tests on 61 crystals, our DFT code and VASP agreed within 0.05 eV on a centre and 1 point on a share nine times in ten, but another choice of orbitals often changes a share by 10 to 60% of itself, and typically moves a centre by 0.1 eV, or by 0.3 for an early metal's d and 0.7 for a metal's p."}, "notes": ["Our DFT code projects the states on free atoms' orbitals, made orthogonal by Löwdin's method, and our own script averages over energy, so counts and shares are approximate.", "A shell's centre is the mean energy of the middle 80% of its filled states, over all its element's atoms, and its marks are the means around their 10% and 90% points. Its count includes its share of the bonds, so a formally empty shell has one too.", "Energies are from the Fermi level, and states are counted down to −12 eV, or −17 for Sn 5s, Sn 5p and Se 4p. A shell may have gaps between its marks, so its centre is a mean and needn't be a level. Weight in a distant band can pull a mark far out, and the centre too.", "Densities of states are of both spins, and are converged to about 5%, except beside narrow peaks and in dips. Those at the Fermi level are averaged over about 0.1 eV, so beside a steep edge they take in its tail.", "The rest of the states lies in shells that aren't named, such as most elements' outer s, or in no orbital, as between the atoms. Most metals' empty p shells aren't projected on, so their neighbours' counts and shares take in part of that weight.", "These states are calculated without spin–orbit coupling, which would split Se 4p and Sn 5p."], "caution": "The crystal's structure or ground state is in some doubt; see the notes after the results.", "values": {"filled_shells": {"Ni 3d": {"electrons_per_atom": 8.8, "centre_eV": -2.0, "lower_mark_eV": -3.6, "upper_mark_eV": -1.1}, "Sn 5s": {"electrons_per_atom": 1.6, "centre_eV": -7.05, "lower_mark_eV": -9.5, "upper_mark_eV": -2.9}, "Sn 5p": {"electrons_per_atom": 2.4, "centre_eV": -3.43, "lower_mark_eV": null, "upper_mark_eV": -0.9}, "Se 4p": {"electrons_per_atom": 4.5, "centre_eV": -3.65, "lower_mark_eV": -6.4, "upper_mark_eV": -0.9}}, "states_at_the_fermi_level_per_eV_per_atom": 0.12, "mean_states_per_eV_per_atom_in_ranges_from_the_fermi_level": {"−1.5 to 0 eV": 0.77, "−0.3 to 0 eV": 0.21, "0 to 0.3 eV": 0.1, "0 to 1.5 eV": 0.32}, "shares_at_the_fermi_level_percent": {"Ni 3d": 44, "Se 4p": 29, "Sn 5p": 16, "Sn 5s": 6, "the rest": 6}, "states_at_the_fermi_level_per_eV_per_atom_of_its_element": {"Ni 3d": 0.16, "Sn 5s": 0.021, "Sn 5p": 0.058, "Se 4p": 0.11}}, "structure": {"cell": {"a": 6.073, "b": 6.055, "c": 6.054}, "sites": [["Ni", "4a", 0.011, 0.2317, 0], ["Sn", "4a", 0.1284, 0.6255, 0.1242], ["Se", "4a", 0.1285, 0.1235, 0.3671]], "relaxed_in": "r²SCAN", "starting_structure": "a calculated one from the Alexandria database"}, "ground_state": {"method": "r²SCAN", "program": "our DFT code", "energy_above_hull_meV_per_atom": 15, "magnetic_order": "none"}, "notes_on_the_results": {"notes": ["Part of Sn 5p lies far down, among the s bands, which pull its lower mark down to −9.4 eV, so that isn't given as a value.", "Within 1.5 eV of the Fermi level the density of states, per eV and atom and averaged over about 0.1 eV, is highest (1.59) at −1.40 eV. It stays above half of that from −2.58 to −0.68 eV, which reaches beyond those 1.5 eV. Within 1.5 eV of the Fermi level it is lowest (0.086) at +0.10 eV.", "The remaining notes are on the crystal's structure and ground state.", "The crystal lies 15 meV per atom above another structure of this formula, one built by analogy in space group Pbca."]}, "run_times": {"this_property": ["Our DFT code, r²SCAN single point with density of states (12 atoms, 6×6×6 k-mesh, 11×11×11 k-mesh for the density of states): 95 s on 16 vCPUs (Intel Xeon)."]}}